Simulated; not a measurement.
{"formula": "Sc2TaCo9", "space_group": "R-3m", "property": "magnetic ground state among collinear orders", "method": {"name": "r²SCAN", "program": "dft", "known_error": "On metals of V to Ni other than oxides and halides in our tests, it told rightly whether a magnet has a net moment or is an antiferromagnet in 82 of 96, made strong magnets' net moments 14% too large on average, and gave moments to 13 of 22 that have no magnetic order. Its competing phases and elements may have used any of our builds. Put on one zero, their energies agreed within 0.13 meV per atom in nine of ten, but about one magnetic run in fifty ended in another state."}, "notes": ["The moments are spins alone, and a site's is that within a sphere whose radius is about 0.4 of its atom's shortest bond.", "A label such as Co1 counts that element's sites, in the structure's order.", "The values with spin–orbit coupling rest on a further run, with no atom moved and the spins started along c. All the others leave it out.", "Moments that are too large can reverse the polarisation's sign, as they do in iron.", "r²SCAN puts the magnetic metals Cr, Fe and Co too low in energy beside many of their compounds, so one that has been made can seem unstable, most of all where that element is among its competing phases.", "In our tests r²SCAN made most magnetic metals' net moments too large, a few by over half. A weak moment can be several times too large, and even a large one may not be real."], "caution": "Some of these results are doubtful; see the notes after them.", "structure": {"cell": {"a": 4.748, "c": 23.711}, "sites": [["Sc", "6c", 0, 0, 0.1407], ["Ta", "3a", 0, 0, 0], ["Co", "3b", 0, 0, 0.5], ["Co", "6c", 0, 0, 0.3337], ["Co", "18h", 0.166, 0.834, 0.2512]], "relaxed_in": "r²SCAN", "starting_structure": "a calculated one from the Alexandria database"}, "values": {"magnetic_order": "ferromagnetic", "kind_of_order_is_decided_in_this_method": true, "net_moment_μB_per_formula_unit": 11.82, "magnetisation_T": 0.89, "site_moments_μB": {"Sc": -0.37, "Ta": -0.46, "Co1": 1.64, "Co2": 1.52, "Co3": 1.69}, "spin_polarisation_at_fermi_level_percent": -55, "with_spin_orbit": {"sizes_of_spin_moments_μB": {"Sc": 0.36, "Ta": 0.43, "Co": {"from": 1.53, "to": 1.7}}, "net_spin_moment_μB_per_formula_unit": 11.93}, "without_it_on_the_same_k_points": {"sizes_of_spin_moments_μB": {"Sc": 0.36, "Ta": 0.45, "Co": {"from": 1.54, "to": 1.7}}, "net_spin_moment_μB_per_formula_unit": 11.92}, "list_of_orders": [{"order": "parallel spins", "energy_meV_per_magnetic_atom": 0}, {"order": "spins opposed in none of the Co3–Co3 pairs at 2.36 Å, half of the Co2–Co3 pairs at 2.38 Å and all of the Co1–Co2 pairs at 3.94 Å", "energy_meV_per_magnetic_atom": 37}, {"order": "spins opposed in none of the Co3–Co3 pairs at 2.36 Å, half of the Co2–Co3 pairs at 2.38 Å and none of the Co1–Co2 pairs at 3.94 Å", "energy_meV_per_magnetic_atom": 39}]}, "ground_state": {"method": "r²SCAN", "program": "dft", "energy_above_hull_meV_per_atom": 87}, "notes_on_the_results": {"notes": ["By their coarse meshes of k-points, the list's energies can be several meV off.", "The polarisation is averaged over about 0.1 eV, and is negative since it favours the minority spin.", "The opposed moments on Sc and Ta are too small to count in the order's name, and over 0.5 μB they would make it ferrimagnetic.", "This is the lowest state found from 15 collinear starts. The list's distances and energies, per Co, are from rougher runs with fewer k-points, on the structure relaxed from parallel spins. With the two compared states relaxed and with the full k-points, the best other state lies 30 meV per Co higher. The list leaves out further states, from +82 up."]}}